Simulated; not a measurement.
{"formula": "C", "space_group": "Fd-3m", "property": "an insulator's gap by self-consistent GW, the same whatever the starting functional", "method": {"name": "QSGW, starting from the crystal as relaxed in r²SCAN", "program": "VASP 6.6.1; our DFT code", "as_run": ["QSGW, by VASP on top of our DFT code's G₀W₀, on the structure that r²SCAN relaxed in our DFT code, without spin–orbit coupling or phonons. Starting from HSE06, the levels and orbitals are iterated in both G and the screening."], "by_quantity": ["band gap, least direct gap: QSGW"], "in_general": "Quasiparticle self-consistent GW iterates the levels and orbitals until they reproduce themselves, so it doesn't depend on the starting functional. Its screening lacks the attraction between electrons and holes and is too weak, so its gaps were 0.55 eV wider than measured ones on average over 154 crystals (Großmann and colleagues, 2025). Spin–orbit coupling and phonons, which both narrow gaps, are left out. Our DFT code calculates the first step and VASP the further cycles. Our own scripts extrapolate the first step in plane waves and k-points, add the cycles' change, corrected for their coarse mesh, and interpolate onto denser bands."}, "notes": ["QSGW, by VASP on top of our DFT code's G₀W₀, on the structure that r²SCAN relaxed in our DFT code, without spin–orbit coupling or phonons. Starting from HSE06, the levels and orbitals are iterated in both G and the screening."], "structure": {"origin_choice": 2, "cell": {"a": 3.56}, "sites": [["C", "8a", 0.125, 0.125, 0.125]], "relaxed_in": "r²SCAN", "starting_structure": "a measured one from the Crystallography Open Database"}, "values": {"band_gap_by_QSGW_in_eV": 6.23, "least_direct_gap_by_QSGW_in_eV": 8.03}, "notes_on_the_results": {"notes": ["Band gap by QSGW: 6.23 eV, indirect, from Γ to a point near k = (0.75, 0, 0). The least direct gap is 8.03 eV, at Γ. Here k is in the reciprocal axes of the conventional cell.", "Between the two edge states HSE06 gives a gap of 5.30 eV, one step of GW from it gives 6.01 and QSGW gives 6.23."], "on_the_method": {"caveats": ["The numerical error is about ±0.11 eV, its largest part from the cycles' basis."], "uncertainty_of_the_calculation": {"band gap": "0.11 eV"}}}, "run_times": {"this_calculation": ["Our DFT code, G₀W₀@HSE06 quasiparticle energies with their ground state, 2 runs (2 atoms, 30 bands, 100 eV screening cutoff): 15 s (8×8×8 k-mesh) and 30 s (6×6×6 k-mesh) on 4 vCPUs (Intel Xeon).", "Our DFT code, G₀W₀@r²SCAN quasiparticle energies with their ground state, 4 runs (2 atoms, 3×3×3 k-mesh): from 1 s (30 bands, 100 eV screening cutoff) to 11 s (381 bands, 600 eV screening cutoff) on 4 vCPUs (Intel Xeon), summing to 23 s.", "Our DFT code, r²SCAN single point with band energies (2 atoms, 9×9×9 k-mesh, bands at 12 k-points): 1 s on 4 vCPUs (Intel Xeon)."]}}